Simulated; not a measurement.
{"formula": "Cs2NiBr5", "space_group": "I4mm", "property": "relaxed structure and formation energy", "method": {"name": "r²SCAN+U+rVV10 (U = 2.4 eV on Ni)", "program": "dft", "known_error": "On oxides and halides with a U in our tests, it missed measured formation enthalpies by 0.03 eV per atom and volumes by 2% on average. Its competing phases and elements may have used any of our builds. Put on one zero, their energies agreed within 0.13 meV per atom in nine of ten, but about one magnetic run in fifty ended in another state."}, "notes": ["A learned potential took the relaxation's first steps, and DFT finished it. No distortion of lower symmetry was looked for, except any that an order of spins or orbitals brings, so the crystal may be unstable against one.", "The hull is built from a list of measured and predicted phases of these elements, in the same method. Most of those were relaxed by a learned potential and then loosely by DFT, which in a few left the potential's cell as it was.", "The energies of the metals with a U, and of O₂, F₂ and Cl₂, each have a shift that is fitted to measured formation enthalpies.", "A label such as Br1 counts that element's sites, in the structure's order.", "The formation energy is relative to bcc Cs, Ni's fitted energy and solid Br₂.", "Our list of phases has no other structure of this formula, so none was compared.", "In our tests on five chlorides and bromides, the gap in r²SCAN with a U was up to 1.5 eV too narrow.", "r²SCAN+U+rVV10 can choose the wrong magnetic order, or give one to a crystal that really has none."], "caution": "Some of these results are doubtful; see the notes after them.", "structure": {"cell": {"a": 7.527, "c": 10.152}, "sites": [["Cs", "4b", 0, 0.5, 0], ["Ni", "2a", 0, 0, 0.2149], ["Br", "2a", 0, 0, 0.9721], ["Br", "8c", 0.2239, 0.2239, 0.2514]], "relaxed_in": "r²SCAN+U+rVV10 (U = 2.4 eV on Ni)", "before_relaxation": {"source": "a calculated one from the Open Quantum Materials Database", "space_group": "I4mm", "cell": {"a": 7.795, "c": 10.339}, "sites": [["Cs", "4b", 0, 0.5, 0], ["Ni", "2a", 0, 0, 0.2224], ["Br", "2a", 0, 0, 0.9836], ["Br", "8c", 0.215, 0.215, 0.2517]]}}, "values": {"formation_energy_eV_per_atom": -1.227, "energy_above_hull_meV_per_atom": 100, "band_gap_eV": 0.29, "gap_is_direct": false, "least_direct_gap_eV": 0.46, "density_g_per_cm3": 4.18, "volume_Å3_per_atom": 35.95, "magnetic_order": "ferromagnetic", "kind_of_order_is_decided_in_this_method": true, "net_moment_μB_per_formula_unit": 1.0, "dimensions_of_bonding": 3, "is_polar": true, "nearest_neighbours_Å": {"Ni–Br": 2.41, "Cs–Br": 3.68}, "neighbours": {"Cs": "10 Br (4 at 3.68, 4 at 3.70 and 2 at 3.77 Å)", "Ni": "5 Br (4 at 2.41 and 1 at 2.46 Å) [NiBr₅ square pyramid]", "Br1": "1 Ni at 2.46 Å and 4 Cs at 3.77 Å", "Br2": "1 Ni at 2.41 Å and 4 Cs (2 at 3.68 and 2 at 3.70 Å)"}, "lowest_mixture_of_other_formulas": [{"formula": "CsNiBr3", "space_group": "P6_3/mmc", "share_of_atoms": 0.625, "formation_energy_eV_per_atom": -1.27, "structure_is_from": "the Materials Project"}, {"formula": "CsBr3", "space_group": "Pnma", "share_of_atoms": 0.25, "formation_energy_eV_per_atom": -1.102, "structure_is_from": "the Materials Project"}, {"formula": "CsBr", "space_group": "Pm-3m", "share_of_atoms": 0.125, "formation_energy_eV_per_atom": -2.06, "structure_is_from": "the Materials Project"}], "energy_above_that_mixture_meV_per_atom": 100}, "notes_on_the_results": {"notes": ["The relaxed crystal is itself among the listed phases, one from OQMD.", "Occupations of the d shells' natural orbitals, out of 1 for each spin, with U = 2.4 eV on Ni: Ni, majority 1.00 × 3, 0.99, 0.85 and minority 1.00 × 3, 0.37, 0.21.", "The electrons with a U may settle in several states, and this is the lowest that a search found in this cell.", "The band gap is indirect, from Γ to the zone-boundary point k = (0.5, 0.5, 0.5). Both edges of the gap belong to the majority spin. The least direct gap within one spin lies at the zone-boundary point k = (0.5, 0.5, 0). Here k is in the reciprocal axes of the conventional cell."]}, "run_times": {"relaxation_and_ground_state": ["The learned potential PET-OMat, first guess at the structure, which DFT may not use (8 atoms): 12 s on 4 vCPUs (AMD EPYC).", "r²SCAN+U+rVV10 single point, 8 runs: from 7 s (8 atoms, 75 k-points, light settings) to 18 s (8 atoms, 128 k-points, spin-polarised) on 4 vCPUs (AMD EPYC), summing to 82 s.", "r²SCAN+U+rVV10 single point, 2 runs (spin-polarised, light settings): 8 s (16 atoms, 32 k-points) and 16 s (32 atoms, 16 k-points) on 16 vCPUs (AMD EPYC).", "r²SCAN+U+rVV10 relaxation, 5 runs (spin-polarised): from 12 s (8 atoms, 5×5×5 k-mesh, 2 steps) to 2.0 min (32 atoms, 64 k-points, 4 steps) on 16 vCPUs (AMD EPYC), summing to 3.6 min.", "r²SCAN+U+rVV10 search for the lowest filling of the orbitals (8 atoms, 2×2×2 k-mesh, spin-polarised, light settings): 39 s on 4 vCPUs (AMD EPYC).", "r²SCAN+U+rVV10 single point with band energies, 2 runs (8 atoms, 256 k-points, spin-polarised): 14 s (bands at 23 k-points) and 19 s (bands at 56 k-points) on 16 vCPUs (AMD EPYC).", "Together these used 82 vCPU-minutes."]}}